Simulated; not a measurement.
{"formula": "TaCrP", "space_group": "Pnma", "property": "plasma frequency and Fermi velocity", "method": {"name": "r²SCAN", "program": "The DFT code and BoltzTraP2 26.3.1", "known_error": "In our tests on 28 metals, its plasma frequencies missed the measured ones by 13% in the median and were mostly too high, most of all in the magnets Fe and FeSn, at 1.7 and 2.6 times the measured."}, "notes": ["BoltzTraP2 interpolated the bands from 550 irreducible k-points. The sums over the Fermi surface are at 300 K, without spin–orbit coupling. The plasma frequency is Drude's, unscreened. All electrons are taken to have one mean free path λ, which isn't calculated. Correlations that make electrons heavier are left out.", "These are the figures of the magnetic order that is given, and can change much with that order.", "The remaining notes are on the crystal's structure and ground state.", "r²SCAN can give a metal moments that are too large, or that the real one lacks, and can choose the wrong order."], "values": {"plasma_frequency_eV": 2.37, "rms_fermi_velocity_1e5_m_per_s": 2.78, "resistivity_times_mean_free_path_1e-16_ohm_m2": 27.1, "lowest_plasma_frequency_eV": 2.26, "highest_plasma_frequency_eV": 2.42, "resistivity_times_mean_free_path_along_best_axis_1e-16_ohm_m2": 24.8, "resistivity_times_mean_free_path_along_worst_axis_1e-16_ohm_m2": 30.0, "spin_polarisation_of_current_percent": -42}, "structure": {"cell": {"a": 6.244, "b": 3.512, "c": 7.36}, "sites": [["Ta", "4c", 0.03, 0.25, 0.1719], ["Cr", "4c", 0.1435, 0.25, 0.5614], ["P", "4c", 0.2695, 0.25, 0.8688]], "relaxed_in": "r²SCAN", "starting_structure": "a calculated one from the Materials Project"}, "ground_state": {"method": "r²SCAN", "program": "dft", "energy_above_hull_meV_per_atom": 0, "magnetic_order": "ferromagnetic"}, "notes_on_the_results": {"notes": ["The plasma frequency is 2.42 eV along a, 2.42 along b and 2.26 along c, with a root mean square of 2.37.", "The resistivity times λ is 24.8 × 10⁻¹⁶ Ω m² along b, 27.0 along a and 30.0 along c, with a harmonic mean of 27.1.", "The mean plasma frequency is 1.27 eV for the majority spin and 2.00 eV for the minority spin, which add in squares. In these sums the two spins have 0.18 and 0.19 states per eV and atom, with root-mean-square velocities of 2.14 and 3.26 × 10⁵ m/s. With one relaxation time, the current's spin polarisation is 42%, in favour of the minority spin."]}, "run_times": {"this_property": ["r²SCAN single point with band energies, 5 runs (12 atoms, 540 k-points, spin-polarised): from 42 s (bands at 236 k-points) to 1.8 min (bands at 320 k-points) on 16 vCPUs, summing to 6.5 min.", "BoltzTraP2, band interpolation and Boltzmann transport, 3 runs (12 atoms, 13 bands): from 4 s (96 irreducible k-points) to 5 s (550 irreducible k-points) on 4 vCPUs (AMD EPYC), summing to 13 s.", "Together these used 1.7 vCPU-hours."]}}